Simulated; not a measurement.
{"formula": "Sc3Ag4Ge2", "space_group": "P-62m", "property": "electric field gradients and quadrupole couplings", "method": {"name": "r²SCAN", "program": "dft", "known_error": "In our tests on 74 crystals, 83 quadrupole couplings of various elements lay typically 10% from the measured ones, and within 25% four times in five, though small ones can be far off."}, "notes": ["The gradients are for atoms at rest. Vzz is the tensor's principal value of largest size. A coupling is the size of eQVzz/h, for the isotope's tabulated quadrupole moment Q (Stone, IAEA, INDC(NDS)-0833, 2021). A site's number counts its element's sites in the structure's order."], "caution": "Some of these results are doubtful; see the notes after them.", "values": {"sites": {"Sc": {"Vzz_1e21_V_per_m2": -1.3, "asymmetry": 0.23, "Vzz_axis": "at right angles to c", "isotope": "45Sc", "quadrupole_coupling_size_MHz": 6.93, "highest_NQR_line_MHz": 1.48}, "Ag1": {"Vzz_1e21_V_per_m2": -4.22, "asymmetry": 0.0}, "Ag2": {"Vzz_1e21_V_per_m2": 2.14, "asymmetry": 0.54}, "Ge": {"Vzz_1e21_V_per_m2": -6.93, "asymmetry": 0.0, "isotope": "73Ge", "quadrupole_coupling_size_MHz": 32.9, "highest_NQR_line_MHz": 5.48}}}, "structure": {"cell": {"a": 6.985, "c": 3.993}, "sites": [["Sc", "3f", 0.4182, 0, 0], ["Ag", "1a", 0, 0, 0], ["Ag", "3g", 0.7392, 0, 0.5], ["Ge", "2d", "1/3", "2/3", 0.5]], "relaxed_in": "r²SCAN", "starting_structure": "a calculated one from the Open Quantum Materials Database"}, "ground_state": {"method": "r²SCAN", "program": "dft", "energy_above_hull_meV_per_atom": 38, "magnetic_order": "none"}, "notes_on_the_results": {"notes": ["At Ag1, Ag2 and Ge, a coarser mesh of k-points may change the gradient by up to a quarter, or by 0.04 × 10²¹ V/m² where it is small."]}, "run_times": {"this_property": ["r²SCAN single point with electric field gradients (9 atoms, 3,024 k-points): 24 s on 16 vCPUs (AMD EPYC).", "r²SCAN single point with electric field gradients (9 atoms, 1,296 k-points): 36 s on 4 vCPUs (AMD EPYC).", "Together these used 8.8 vCPU-minutes."]}}